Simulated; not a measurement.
{"material": "amorphous As₁₃Se₅₆Te₃₁", "nominal_atomic_percent": {"As": 13.0, "Se": 56.0, "Te": 31.0}, "how_its_cells_were_made": "A learned potential (a NEP) cooled 6 melts of about 100 atoms (starting temperature 1200 K) at 0.7 K/ps, under 0.3 GPa, and another, PET-MAD, annealed them. VASP, in r²SCAN+rVV10 without spin, then relaxed each glass's atoms and volume at 0 K. The melts were cooled under a load, which was chosen to bring six trial glasses near their measured densities. So fast a quench leaves more disorder than a real glass has, and the composition may really crystallise or unmix.", "cell": "Number 2 of 6. One cell's values scatter about the glass's.", "atoms_in_the_cell": {"As": 14, "Se": 56, "Te": 31}, "structure": {"method": "A learned potential's quench, last relaxed in r²SCAN+rVV10 by our DFT code.", "cubic_cell_side_angstrom": 14.754, "positions_angstrom": {"As": [[0.87, 5.57, 4.06], [10.38, 9.68, 7.07], [11.77, 5.87, 10.41], [8.97, 0.11, 10.4], [5.08, 7.33, 11.45], [0.48, 0.45, 8.89], [6.09, 12.79, 6.09], [14.72, 13.05, 11.47], [7.0, 9.6, 5.47], [11.71, 13.11, 5.82], [9.41, 13.85, 3.25], [11.13, 7.11, 3.79], [8.95, 4.75, 2.92], [9.78, 10.17, 13.31]], "Se": [[4.67, 14.27, 3.61], [5.67, 5.5, 9.95], [10.64, 5.4, 8.34], [9.99, 11.95, 4.58], [3.61, 4.48, 12.86], [11.27, 0.61, 13.41], [11.24, 5.29, 2.2], [13.86, 1.24, 5.54], [10.01, 7.02, 11.69], [12.07, 7.9, 6.86], [0.76, 10.48, 6.6], [9.49, 2.57, 3.72], [13.11, 4.26, 13.71], [14.04, 5.21, 5.82], [8.36, 11.55, 11.98], [0.77, 1.32, 13.41], [5.63, 7.66, 6.17], [11.95, 11.43, 7.57], [0.82, 3.62, 13.65], [4.04, 12.94, 7.39], [13.2, 2.62, 3.68], [8.55, 12.48, 1.4], [3.1, 5.46, 1.42], [10.24, 5.92, 13.8], [10.3, 0.11, 6.65], [3.03, 4.16, 7.18], [0.71, 9.33, 2.9], [1.82, 7.87, 6.17], [13.25, 14.33, 10.06], [6.14, 9.01, 10.04], [1.95, 14.02, 10.44], [11.54, 14.59, 2.4], [1.66, 7.68, 10.8], [11.86, 10.41, 12.08], [7.12, 11.02, 7.42], [9.88, 8.89, 2.61], [6.67, 6.76, 13.23], [9.81, 9.27, 9.36], [9.22, 6.14, 4.91], [6.45, 9.7, 13.91], [4.65, 12.84, 12.66], [9.33, 3.55, 9.22], [9.19, 3.86, 13.37], [14.04, 3.84, 9.04], [6.07, 9.88, 1.51], [12.75, 8.36, 12.82], [8.4, 2.75, 7.26], [6.5, 3.53, 0.53], [9.93, 12.66, 10.57], [0.36, 12.89, 6.75], [0.37, 3.55, 2.78], [14.47, 11.14, 9.98], [0.77, 2.47, 10.21], [6.97, 14.08, 9.35], [14.75, 9.23, 13.85], [5.42, 11.12, 4.47]], "Te": [[5.54, 3.61, 4.23], [10.4, 1.71, 1.0], [1.91, 12.82, 0.72], [2.64, 0.71, 4.51], [6.37, 4.22, 12.78], [1.53, 7.28, 13.38], [4.57, 13.5, 0.42], [5.33, 1.01, 12.41], [12.13, 2.69, 12.09], [3.8, 8.54, 7.68], [0.96, 13.15, 4.26], [12.22, 1.78, 7.4], [4.12, 3.11, 1.31], [4.11, 6.74, 3.44], [3.58, 0.68, 7.31], [2.05, 10.16, 10.4], [0.48, 0.35, 1.06], [5.6, 1.51, 9.69], [14.41, 7.09, 2.28], [7.96, 7.61, 8.83], [10.73, 12.06, 0.23], [6.98, 1.3, 3.78], [3.4, 4.16, 10.22], [8.16, 0.72, 12.88], [4.18, 10.24, 12.9], [6.17, 4.11, 6.99], [12.01, 10.02, 1.73], [13.85, 10.35, 4.6], [13.17, 7.78, 9.13], [6.55, 7.58, 2.43], [1.06, 5.69, 7.68]]}}, "density": {"method": "The volume that VASP's r²SCAN+rVV10 gave after the learned potential's quench.", "known_error": "It was about 4% under the measured density in 32 chalcogenide glasses and films.", "g_per_cm3": 4.87}, "thermal_conductivity": {"method": "Calculated by the harmonic theory of Allen and Feldman, in r²SCAN+rVV10 without spin, by our plane-wave PAW DFT code. That relaxed the cell's atoms again at its volume, to 0.003 eV/Å, and found its force constants by perturbation theory, at 300 eV and Γ. They were interpolated to 4×4×4 wavevectors. The long-ranged forces of the Born charges are left out in this cell, and the levels there are smeared by 0.05 eV. A mode's diffusivity sums its couplings to the others by the heat flux, and we gave that sum's delta function a Gaussian's standard deviation of 0.31 meV, which is four spacings of the lower half of the modes. The modes have Bose–Einstein statistics, and the structure is frozen at every temperature. Anharmonicity, the long free paths of sound waves, any electrons' heat and a film's interfaces are left out.", "known_error": "It usually reads low, and it failed its check on changes. For about 35 chalcogenide glasses and films at room temperature, it gave a median of about 0.75 of the measured value, and 0.6 to 1.15 for eight in ten. Most bulk selenides read about 0.7, as did Ge₂Sb₂Te₅, the best-measured film, while one laboratory's films and two Te-rich glasses mostly read high. It followed the changes among bulk Ge–Ga–Se glasses, but among like tellurides it did worse than assuming none. Other temperatures are unchecked, and many such glasses soften or crystallise below 600 K.", "at_300_k_w_per_m_k": 0.136, "along_x_y_and_z_at_300_k_w_per_m_k": [0.133, 0.153, 0.123], "by_temperature_w_per_m_k": {"100 K": 0.128, "150 K": 0.133, "200 K": 0.135, "250 K": 0.136, "300 K": 0.136, "400 K": 0.137, "500 K": 0.137, "600 K": 0.137}, "notes_on_the_results": {"cautions": ["Its response to a field was very uneven, or off by over 10% by the program's estimate, so it was run again without the field."]}}, "run_times": ["r²SCAN+rVV10 relaxation, perturbation theory with a field and Allen–Feldman sums in our DFT code (101 atoms): 3,149 s on 16 vCPUs (AMD EPYC).", "r²SCAN+rVV10 relaxation, perturbation theory and Allen–Feldman sums in our DFT code (101 atoms): 2,808 s on 16 vCPUs (AMD EPYC)."]}